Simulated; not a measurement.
{"formula": "TiPd3Au4", "space_group": "Immm", "property": "electric field gradients and quadrupole couplings", "method": {"name": "r²SCAN", "program": "our DFT code", "known_error": "These runs use's own PAW data, which differ from the ground state's."}, "notes": ["The gradients are for atoms at rest. Vzz is the tensor's principal value of largest size. A coupling is the size of eQVzz/h, for the isotope's tabulated quadrupole moment Q (Stone, IAEA, INDC(NDS)-0833, 2021). A site's number counts its element's sites in the structure's order.", "Spin–orbit coupling is left out, which can move the gradients at and beside Au. In our tests it moved some heavy elements' by next to nothing, and Bi's in Bi₂Se₃ by over half."], "caution": "Some of these results are doubtful; see the notes after them.", "structure": {"cell": {"a": 3.888, "b": 4.054, "c": 16.431}, "sites": [["Ti", "2a", 0, 0, 0], ["Pd", "2c", 0.5, 0.5, 0], ["Pd", "4j", 0.5, 0, 0.1157], ["Au", "4i", 0, 0, 0.2541], ["Au", "4j", 0.5, 0, 0.3812]], "relaxed_in": "r²SCAN", "starting_structure": "a guess, made by putting other elements into another crystal's structure, and relaxing or resizing it with learned potentials"}, "values": {"sites": {"Ti": {"Vzz_1e21_V_per_m2": 1.45, "asymmetry": 0.45, "isotope": "49Ti", "quadrupole_coupling_size_MHz": 8.65, "highest_NQR_line_MHz": 1.81}, "Pd1": {"Vzz_1e21_V_per_m2": -10.3, "asymmetry": 0.13, "isotope": "105Pd", "quadrupole_coupling_size_MHz": 164, "highest_NQR_line_MHz": 49.1}, "Pd2": {"Vzz_1e21_V_per_m2": -5.94, "asymmetry": 0.46, "isotope": "105Pd", "quadrupole_coupling_size_MHz": 94.8, "highest_NQR_line_MHz": 27.4}, "Au1": {"Vzz_1e21_V_per_m2": 2.23, "asymmetry": 0.11, "Vzz_axis": "along c", "isotope": "197Au", "quadrupole_coupling_size_MHz": 29.5, "highest_NQR_line_MHz": 14.8}, "Au2": {"Vzz_1e21_V_per_m2": -10.5, "asymmetry": 0.16, "Vzz_axis": "along a", "isotope": "197Au", "quadrupole_coupling_size_MHz": 138, "highest_NQR_line_MHz": 69.5}}}, "ground_state": {"method": "r²SCAN", "program": "our DFT code", "energy_above_hull_meV_per_atom": 0, "magnetic_order": "none"}, "notes_on_the_results": {"notes": ["At Au1, a coarser mesh of k-points changes the gradient by 5%.", "By Löwdin's projections in our DFT code, Au1's d orbitals hold 9.77 electrons, and dxy + dx²−y² − (dxz + dyz)/2 − dz² is −0.01, with z along the axis of Vzz; Au2's d orbitals hold 9.67 electrons, and dxy + dx²−y² − (dxz + dyz)/2 − dz² is −0.03, with z along the axis of Vzz. These counts move charge from anions to cations, so they compare only between sites with like neighbours, and to about 0.03 electron. A positive imbalance makes Vzz more positive, but uneven p orbitals, which aren't counted, often outweigh it.", "The gradient at Pd1 and Pd2 is what is left of large parts that cancel. In our repeats of gradients over 0.3 × 10²¹ V/m² that passed our other checks, our DFT code's and VASP's sizes differed by over a quarter at 3 of 36 sites of Pd.", "The gradient at Au1 and Au2 is less sure than the known error says. Those of linear gold(I) were 11 to 38% too small, and those of square-planar gold(III) up to 1.9 mm/s off, most of all where the measured one is near zero.", "At Ti, Pd1 and Pd2, a coarser mesh of k-points may change the gradient by up to a quarter, or by 0.04 × 10²¹ V/m² where it is small."]}, "run_times": {"this_property": ["Our DFT code, r²SCAN single point with electric field gradients (8 atoms, 3,087 k-points): 3.1 min on 4 vCPUs (Intel Xeon).", "Our DFT code, r²SCAN single point with electric field gradients on a coarser k-mesh as a check (8 atoms, 1,600 k-points): 2.0 min on 4 vCPUs (Intel Xeon).", "Our DFT code, r²SCAN single point (8 atoms, 675 k-points): 40 s on 4 vCPUs (AMD EPYC).", "Together these used 23 vCPU-minutes."]}}